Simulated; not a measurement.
{"formula": "Ba2LuCu3O7", "space_group": "Pmmm", "property": "orbital make-up of the electronic states", "method": {"name": "r²SCAN, with Löwdin's projections of the states", "program": "our DFT code", "known_error": "In our tests on 61 crystals, our DFT code and VASP agreed within 0.05 eV on a centre and 1 point on a share nine times in ten, but another choice of orbitals often changes a share by 10 to 60% of itself, and typically moves a centre by 0.1 eV, or by 0.3 for an early metal's d and 0.7 for a metal's p."}, "notes": ["Our DFT code projects the states on free atoms' orbitals, made orthogonal by Löwdin's method, and our own script averages over energy, so counts and shares are approximate.", "A shell's centre is the mean energy of the middle 80% of its filled states, over all its element's atoms, and its marks are the means around their 10% and 90% points. Its count includes its share of the bonds, so a formally empty shell has one too.", "What a shell has below the lowest energy that is counted, as in the 2s bands of N, O and F, is left out, so its count can be short.", "Energies are from the Fermi level, and states are counted down to −12 eV, or −17 for Ba 5p. A shell may have gaps between its marks, so its centre is a mean and needn't be a level. Weight in a distant band can pull a mark far out, and the centre too.", "Densities of states are of both spins, and are converged to about 5%, except beside narrow peaks and in dips. Those at the Fermi level are averaged over about 0.1 eV, so beside a steep edge they take in its tail.", "The rest of the states lies in shells that aren't named, such as most elements' outer s, or in no orbital, as between the atoms. Most metals' empty p shells aren't projected on, so their neighbours' counts and shares take in part of that weight.", "The empty d shell of Ba is projected on for the shares, and not for the counts.", "The d shells of Ba and Lu are wide enough to take in part of the neighbours' states, so their weight in the filled states and at the Fermi level can be too high.", "r²SCAN puts Lu's filled 4f levels too high, so their centre is too shallow.", "These states are calculated without spin–orbit coupling, which would split Ba 5p and Lu 4f.", "The remaining notes are on the crystal's structure and ground state.", "Without a U, r²SCAN can turn an insulating oxide or halide with moments into a metal.", "r²SCAN can give a metal moments that are too large, or that the real one lacks, and can choose the wrong order."], "values": {"filled_shells": {"Ba 5p": {"electrons_per_atom": 5.9, "centre_eV": -10.93, "lower_mark_eV": -11.3, "upper_mark_eV": -9.4}, "Lu 5d": {"electrons_per_atom": 1.2, "centre_eV": -3.89, "lower_mark_eV": -6.2, "upper_mark_eV": -1.6}, "Lu 4f": {"electrons_per_atom": 14.0, "centre_eV": -3.01, "lower_mark_eV": -3.3, "upper_mark_eV": -2.7}, "Cu 3d": {"electrons_per_atom": 9.2, "centre_eV": -2.82, "lower_mark_eV": -5.0, "upper_mark_eV": -1.0}, "O 2p": {"electrons_per_atom": 5.2, "centre_eV": -2.81, "lower_mark_eV": -5.5, "upper_mark_eV": -0.7}}, "states_at_the_fermi_level_per_eV_per_atom": 0.19, "mean_states_per_eV_per_atom_in_ranges_from_the_fermi_level": {"−1.5 to 0 eV": 0.92, "−0.3 to 0 eV": 0.34, "0 to 0.3 eV": 0.14, "0 to 1.5 eV": 0.13}, "shares_at_the_fermi_level_percent": {"O 2p": 52, "Cu 3d": 39, "Ba 5d": 1, "the rest": 8}, "states_at_the_fermi_level_per_eV_per_atom_of_its_element": {"Ba 5d": 0.015, "Lu 5d": 0.01, "Lu 4f": 0.008, "Cu 3d": 0.32, "O 2p": 0.18}}, "structure": {"cell": {"a": 3.798, "b": 3.856, "c": 11.611}, "sites": [["Ba", "2q", 0, 0, 0.317], ["Lu", "1a", 0, 0, 0], ["Cu", "1h", 0.5, 0.5, 0.5], ["Cu", "2t", 0.5, 0.5, 0.1428], ["O", "1d", 0.5, 0, 0.5], ["O", "2r", 0, 0.5, 0.1188], ["O", "2s", 0.5, 0, 0.1193], ["O", "2t", 0.5, 0.5, 0.3405]], "relaxed_in": "r²SCAN", "starting_structure": "a calculated one from the Materials Project"}, "ground_state": {"method": "r²SCAN", "program": "our DFT code", "energy_above_hull_meV_per_atom": 21, "magnetic_order": "antiferromagnetic"}, "notes_on_the_results": {"notes": ["Within 1.5 eV of the Fermi level the density of states, per eV and atom and averaged over about 0.1 eV, is highest (1.29) at −0.95 eV. Within 1.5 eV of the Fermi level it is lowest (0.077) at +0.40 eV."]}, "run_times": {"this_property": ["Our DFT code, r²SCAN single point with density of states, 2 runs (26 atoms, 7×7×7 k-mesh, 13×13×13 k-mesh for the density of states, spin-polarised): 2.8 to 3.3 min each on 16 vCPUs (AMD EPYC).", "Of these, the runs added for the analysis of the shells (methods run: r²SCAN) used 44 vCPU-minutes.", "Of these, the runs added for the analysis of the Fermi level (methods run: r²SCAN) used 53 vCPU-minutes.", "A calculation may also rest on runs that weren't added for it."]}}